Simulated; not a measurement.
{"formula": "LaSb", "space_group": "Fm-3m", "property": "relaxed structure and ground state", "method": {"name": "r²SCAN", "program": "VASP 6.6.1", "in_general": "The crystal is relaxed with density functional theory in VASP, a plane-wave PAW code, using r²SCAN, a meta-GGA functional, with spin. DFT starts from a learned potential's guess (PET-MAD or PET-OMat) where that lies near the starting structure, and from the starting structure too where the guess goes far. A few collinear magnetic orders are tried wherever a moment survives, and the relaxation keeps the starting symmetry unless such an order lowers it. All this is at 0 K, for perfectly ordered crystals, without zero-point energy, spin–orbit coupling, a Hubbard U or long-range dispersion forces. VASP gives the energies, forces and stresses, and our own optimiser moves the atoms and the cell, with the stress corrected for the finite cutoff."}, "values": {"volume_Å3_per_atom": 35.34, "density_g_per_cm3": 6.12, "formation_energy_eV_per_atom": -1.533, "cohesive_energy_eV_per_atom": 4.77, "band_gap_eV": 0.0, "magnetic_order": "none"}, "structure": {"cell": {"a": 6.563}, "sites": [["La", "4a", 0, 0, 0], ["Sb", "4b", 0.5, 0.5, 0.5]], "relaxed_in": "r²SCAN", "starting_structure": "a measured one from the Crystallography Open Database", "before_relaxation": {"space_group": "Fm-3m", "cell": {"a": 6.49}, "sites": [["La", "4a", 0, 0, 0], ["Sb", "4b", 0.5, 0.5, 0.5]]}}, "measured": ["Measured at an unlisted temperature: a = 6.490 Å (Abdusalyamova et al., Journal of the Less-Common Metals 166, 221, 1990; COD 1537613). The relaxed volume is 3.4% larger."], "notes_on_the_results": {"notes": ["Relaxed LaSb: space group Fm-3m, 2 atoms in the primitive cell, 35.34 Å³ per atom, 6.12 g/cm³", "Neighbours: La has 6 Sb at 3.28 Å [octahedron]. Sb has 6 La at 3.28 Å [octahedron].", "Formation energy: −1.533 eV per atom, from double hcp La (space group P6_3/mmc) and rhombohedral Sb (space group R-3m).", "Magnetism: no moments. No lower state came from starting with parallel spins.", "Band gap (r²SCAN): none, as the valence and conduction bands overlap, by at least 0.14 eV. The density of states at the Fermi level, averaged over about 0.1 eV, is 0.06 per eV per atom."]}, "run_times": {"this_calculation": ["VASP, r²SCAN single point, 3 runs (2 atoms, light settings): from 36 s (8×8×8 k-mesh) to 61 s (8×8×8 k-mesh, spin-polarised) on 4 vCPUs (AMD EPYC), summing to 2.2 min.", "The learned potential PET-OMat, finite-difference Hessian to precondition DFT's relaxation, 2 runs (2 atoms): 8 s each on 4 vCPUs (Intel Xeon).", "VASP, r²SCAN relaxation, 2 runs (2 atoms, 3 steps): 2.2 min (9×9×9 k-mesh) and 3.2 min (12×12×12 k-mesh) on 4 vCPUs (AMD EPYC).", "VASP, r²SCAN single point with band energies (2 atoms, 9×9×9 k-mesh, bands at 259 k-points): 2.2 min on 4 vCPUs (AMD EPYC).", "Together these used 40 vCPU-minutes."]}}